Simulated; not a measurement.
{"material": "amorphous SiO₂/largely crystalline HfO₂ with an oxide layer of Sn", "family": "dipole layers between amorphous silica and largely crystalline hafnia", "design": {"dopant": "Sn", "codopant": null, "share": 50}, "added_cations_1e14_per_cm2": {"Sn": 7.26}, "method": "Learned potentials made this structure. NEP89 quenched the two films, and PET-MAD relaxed them, and then, with every mass set to 25 u, melted the middle of the stack at 5000 K, held it at 3200 K for 4.5 ps, cooled it to 1400 K in 9 ps and then to 100 K, and relaxed it. r²SCAN at 500 eV (PAW, Γ point, dipole correction) then relaxed it for up to 12 steps, towards 0.12 eV/Å. Atoms tagged 0 stayed where the potentials put them, and those tagged 2 moved as one body. The undoped stacks' and crystalline oxides' values were calculated beforehand in the DFT code, with the same PAW files. A threshold shift is the vacuum step of a blank, which is the same stack with a layer of HfO₂, less this stack's.", "check_against_measurements": "This method missed its check: for six elements, differences between mean shifts were 0.32 V off, where 0.25 was allowed and predicting no change gives 0.44. That supports a large change's direction, and not its size. The other quantities are unchecked. No measured shift was compared for Sn.", "limits": "There is no silicon channel, gate metal or fixed charge, and the layer was put at the interface by hand. The potentials have no explicit long-range electrostatics. PET-MAD's energies favour large dipoles more than r²SCAN's do, so it probably exaggerates differences between layers. The slab's free faces can set its gap. The melt's height is fixed by an assumed volume for each oxide, which the added thickness mostly repeats.", "note": "This is one small glass. Its step scatters from glass to glass by 0.6 to 1.2 V, depending on the layer, so only the mean of many is a prediction. A state's shares are as the DFT code divides it among the atoms, and another division would give other shares.", "zero_of_the_shifts": "The blank only adds HfO₂ to HfO₂, which should shift nothing, yet its vacuum step lies 0.26 ± 0.05 V from that of the stack with no layer, for an unknown cause. So the zero of these shifts is unsure by about that much, and those from the blank were mostly more negative than the measured ones. This layer's mean shift is negative from the blank and positive from the stack with no layer, so the calculation doesn't show which way it moves a threshold.", "threshold_shift_of_all_cells_V": {"mean": -0.005, "standard_error": 0.066, "cells": 121, "mean_from_the_stack_with_no_layer": 0.246}, "r2SCAN": {"vacuum_step_hafnia_less_silica_eV": -1.523, "slab_gap_eV": 2.555, "highest_filled_state_shares": {"Si": 0.03, "O": 0.95, "Hf": 0.0, "Sn": 0.01}, "lowest_empty_state_shares": {"Si": 0.01, "O": 0.58, "Hf": 0.1, "Sn": 0.31}, "threshold_shift_V": 0.257, "largest_force_left_eV_per_angstrom": 0.097, "dopants": {"Sn": {"effective_coordination_number": 4.99, "oxygen_bond_angstrom": 2.031, "share_of_its_oxygens_on_Si": 0.36, "share_of_its_oxygens_on_Hf": 0.64}}, "Si_O_Si_bridges": 40, "oxygens_on_one_Si": 16, "O_O_bonds": 0}, "structure_from_the_learned_potentials": {"cell_angstrom": [10.5, 10.5, 29.0], "elements": "Si O Si O O O O O O Si O O Si O O O Si O O O Si O O O Si O O O O O Si O Si Si Si Si Si Si O O O O O Si Si O O O Si O O Si O Si Si O O Si O Si O O O O Si O O O O O Si O O O O Hf O O O O Hf O O Hf O Hf Hf O O O O O Hf O Hf O Hf O Hf Hf Hf O Hf O Hf O Hf O Hf O O Hf O O Hf O Hf O O O O O O Hf Hf Hf Hf O O O O Hf O O O O O O O O O Hf O O O Sn O O O Sn O O O Sn Sn O O Sn Sn O O O Sn O O Sn O O", "tags": "110101100111101110000000111110101111000111001001001010011001101110010001122221121222121211112112111212122211222112112211121112211222222211112212111111111111111111111111", "positions_angstrom": [[8.57, 0.242, 10.698], [10.286, 8.031, 16.282], [9.562, 9.841, 6.315], [7.751, 2.21, 15.003], [8.583, 8.67, 5.707], [9.152, 3.43, 12.259], [1.427, 2.021, 11.902], [3.155, 3.699, 7.871], [9.185, 4.072, 5.611], [3.542, 5.548, 11.325], [2.517, 0.559, 9.714], [1.584, 9.685, 12.312], [7.44, 8.026, 9.574], [2.905, 9.26, 7.603], [4.147, 9.049, 9.884], [6.153, 3.201, 9.976], [2.768, 9.535, 9.213], [1.441, 1.63, 7.306], [7.373, 2.01, 5.79], [2.531, 6.176, 7.32], [7.741, 3.559, 6.242], [5.068, 5.57, 7.6], [2.299, 7.861, 5.38], [6.284, 1.317, 8.062], [1.739, 9.598, 13.908], [1.492, 2.934, 9.631], [10.135, 10.342, 10.622], [4.9, 4.718, 11.689], [5.094, 9.244, 12.383], [8.574, 0.166, 7.332], [9.427, 6.558, 11.211], [7.752, 3.458, 7.897], [4.812, 8.245, 11.112], [7.118, 2.408, 8.978], [5.22, 3.185, 11.305], [9.634, 9.127, 15.253], [7.122, 0.737, 6.805], [2.515, 6.272, 5.703], [0.587, 4.054, 7.326], [3.844, 7.098, 11.724], [0.335, 9.998, 14.628], [3.408, 5.562, 9.705], [2.121, 0.061, 5.402], [1.067, 1.28, 5.737], [0.956, 4.206, 15.468], [4.037, 5.784, 5.226], [10.129, 0.573, 5.403], [1.525, 8.697, 9.846], [3.575, 5.255, 8.155], [0.416, 9.106, 6.827], [8.163, 0.435, 12.27], [7.108, 8.424, 6.406], [5.748, 7.314, 14.45], [5.492, 5.781, 6.04], [1.964, 9.177, 6.277], [8.65, 7.005, 9.86], [6.141, 7.576, 10.449], [1.657, 3.068, 8.042], [7.347, 8.009, 7.966], [2.358, 1.903, 10.6], [7.715, 9.541, 10.062], [6.373, 9.893, 6.247], [10.289, 7.878, 11.677], [3.868, 2.389, 10.927], [0.609, 9.136, 11.108], [0.985, 2.749, 5.028], [1.237, 5.369, 5.155], [8.232, 1.621, 9.881], [6.233, 7.219, 5.774], [6.572, 4.59, 5.714], [0.334, 4.105, 5.725], [10.392, 5.324, 10.956], [3.946, 10.091, 18.734], [2.349, 8.172, 22.151], [0.586, 3.239, 23.966], [4.098, 7.058, 22.438], [5.843, 5.652, 21.952], [1.301, 9.482, 19.921], [4.134, 1.714, 20.333], [7.602, 0.432, 23.903], [0.594, 8.413, 18.537], [4.093, 3.243, 23.965], [0.592, 0.43, 23.909], [4.091, 1.808, 22.44], [5.735, 3.846, 19.253], [0.598, 7.056, 22.445], [9.513, 6.112, 16.615], [7.589, 3.241, 23.962], [2.039, 1.189, 17.929], [0.363, 4.412, 19.456], [3.978, 6.632, 20.387], [5.903, 4.628, 16.321], [9.34, 4.391, 23.54], [0.735, 3.598, 14.062], [5.791, 1.866, 19.176], [2.336, 0.395, 21.955], [3.989, 3.988, 17.207], [6.654, 10.294, 18.043], [5.411, 6.675, 16.556], [2.339, 4.39, 23.54], [2.528, 0.516, 19.83], [5.841, 2.923, 22.145], [5.726, 5.818, 19.764], [4.09, 5.682, 23.906], [0.587, 1.805, 22.438], [4.104, 8.491, 23.966], [0.857, 2.874, 18.168], [0.566, 6.868, 20.27], [5.842, 4.392, 23.534], [7.597, 8.491, 23.964], [5.848, 8.175, 22.143], [7.643, 6.818, 14.07], [0.682, 1.689, 20.244], [9.34, 5.651, 21.959], [2.292, 5.654, 19.69], [4.554, 1.981, 17.369], [9.35, 9.644, 23.535], [9.351, 8.173, 22.151], [7.152, 2.239, 17.521], [1.901, 9.114, 17.08], [0.85, 5.856, 15.521], [0.602, 8.488, 23.972], [4.36, 5.76, 18.158], [9.367, 5.699, 19.838], [3.514, 0.048, 16.931], [7.593, 1.807, 22.434], [5.85, 9.64, 23.535], [10.217, 3.94, 16.571], [8.597, 9.948, 16.212], [5.845, 0.398, 21.952], [7.588, 5.684, 23.912], [7.597, 7.058, 22.439], [4.094, 0.432, 23.908], [2.339, 2.919, 22.154], [9.346, 0.398, 21.948], [2.334, 5.647, 21.956], [2.744, 3.88, 18.864], [2.131, 3.512, 16.376], [9.718, 1.804, 18.088], [5.401, 0.014, 15.429], [0.592, 5.68, 23.917], [2.349, 9.641, 23.54], [7.574, 6.527, 20.348], [9.34, 2.926, 22.146], [6.141, 7.389, 18.39], [7.877, 2.237, 12.962], [9.251, 9.5, 19.02], [7.637, 7.249, 16.351], [1.663, 6.665, 18.002], [2.306, 7.276, 16.101], [9.348, 7.171, 18.404], [7.582, 1.643, 20.254], [2.325, 8.071, 14.231], [0.616, 3.853, 12.087], [7.732, 3.774, 16.462], [5.996, 2.514, 12.556], [8.411, 5.209, 15.109], [7.712, 8.58, 18.033], [7.04, 0.706, 16.257], [2.324, 4.902, 12.102], [2.993, 10.424, 14.574], [3.633, 5.762, 15.846], [9.35, 0.85, 19.772], [8.809, 8.364, 14.113], [8.408, 4.955, 18.007], [4.574, 9.021, 14.259], [4.185, 8.386, 16.248], [8.263, 6.299, 12.331]]}, "structure_after_r2SCAN": {"cell_angstrom": [10.5, 10.5, 29.0], "elements": "Si O Si O O O O O O Si O O Si O O O Si O O O Si O O O Si O O O O O Si O Si Si Si Si Si Si O O O O O Si Si O O O Si O O Si O Si Si O O Si O Si O O O O Si O O O O O Si O O O O Hf O O O O Hf O O Hf O Hf Hf O O O O O Hf O Hf O Hf O Hf Hf Hf O Hf O Hf O Hf O Hf O O Hf O O Hf O Hf O O O O O O Hf Hf Hf Hf O O O O Hf O O O O O O O O O Hf O O O Sn O O O Sn O O O Sn Sn O O Sn Sn O O O Sn O O Sn O O", "tags": "110101100111101110000000111110101111000111001001001010011001101110010001122221121222121211112112111212122211222112112211121112211222222211112212111111111111111111111111", "positions_angstrom": [[8.596, 0.2, 10.674], [10.336, 7.974, 16.258], [9.562, 9.841, 6.315], [7.796, 2.153, 14.947], [8.583, 8.67, 5.707], [9.164, 3.411, 12.223], [1.442, 1.968, 11.884], [3.155, 3.699, 7.871], [9.185, 4.072, 5.611], [3.547, 5.531, 11.324], [2.531, 0.519, 9.707], [1.621, 9.618, 12.277], [7.457, 8.0, 9.563], [2.905, 9.26, 7.603], [4.178, 9.014, 9.865], [6.179, 3.178, 9.988], [2.792, 9.5, 9.206], [1.441, 1.63, 7.306], [7.373, 2.01, 5.79], [2.531, 6.176, 7.32], [7.741, 3.559, 6.242], [5.068, 5.57, 7.6], [2.299, 7.861, 5.38], [6.284, 1.317, 8.062], [1.804, 9.516, 13.868], [1.502, 2.909, 9.633], [10.153, 10.26, 10.592], [4.891, 4.68, 11.693], [5.152, 9.215, 12.348], [8.574, 0.166, 7.332], [9.475, 6.494, 11.132], [7.752, 3.458, 7.897], [4.847, 8.207, 11.088], [7.134, 2.394, 8.975], [5.226, 3.155, 11.298], [9.704, 9.056, 15.204], [7.122, 0.737, 6.805], [2.515, 6.272, 5.703], [0.587, 4.054, 7.326], [3.878, 7.075, 11.726], [0.411, 9.93, 14.596], [3.416, 5.557, 9.706], [2.121, 0.061, 5.402], [1.067, 1.28, 5.737], [1.016, 4.14, 15.399], [4.037, 5.784, 5.226], [10.129, 0.573, 5.403], [1.565, 8.639, 9.825], [3.575, 5.255, 8.155], [0.416, 9.106, 6.827], [8.222, 0.408, 12.252], [7.108, 8.424, 6.406], [5.823, 7.254, 14.379], [5.492, 5.781, 6.04], [1.964, 9.177, 6.277], [8.69, 6.998, 9.812], [6.167, 7.522, 10.432], [1.657, 3.068, 8.042], [7.347, 8.009, 7.966], [2.376, 1.862, 10.583], [7.707, 9.513, 10.07], [6.373, 9.893, 6.247], [10.353, 7.784, 11.641], [3.88, 2.355, 10.914], [0.642, 9.065, 11.081], [0.985, 2.749, 5.028], [1.237, 5.369, 5.155], [8.254, 1.587, 9.867], [6.233, 7.219, 5.774], [6.572, 4.59, 5.714], [0.334, 4.105, 5.725], [10.408, 5.241, 10.847], [4.022, 9.987, 18.674], [2.447, 8.071, 22.086], [0.684, 3.137, 23.901], [4.196, 6.957, 22.373], [5.941, 5.55, 21.887], [1.358, 9.42, 19.848], [4.217, 1.639, 20.266], [7.7, 0.33, 23.838], [0.681, 8.324, 18.474], [4.192, 3.141, 23.9], [0.69, 0.328, 23.844], [4.189, 1.706, 22.375], [5.844, 3.774, 19.222], [0.696, 6.954, 22.38], [9.573, 6.042, 16.549], [7.687, 3.14, 23.897], [2.149, 1.121, 17.864], [0.451, 4.329, 19.369], [4.068, 6.537, 20.316], [6.003, 4.552, 16.249], [9.438, 4.29, 23.474], [0.754, 3.559, 13.992], [5.882, 1.807, 19.13], [2.434, 0.294, 21.889], [4.07, 3.912, 17.112], [6.732, 10.215, 17.981], [5.514, 6.592, 16.505], [2.438, 4.289, 23.474], [2.619, 0.43, 19.764], [5.939, 2.822, 22.079], [5.825, 5.742, 19.706], [4.188, 5.581, 23.841], [0.686, 1.704, 22.372], [4.202, 8.389, 23.901], [0.943, 2.799, 18.078], [0.658, 6.776, 20.203], [5.941, 4.291, 23.468], [7.695, 8.39, 23.899], [5.946, 8.074, 22.078], [7.713, 6.748, 13.99], [0.777, 1.614, 20.181], [9.439, 5.55, 21.894], [2.381, 5.562, 19.628], [4.664, 1.903, 17.313], [9.449, 9.542, 23.47], [9.449, 8.072, 22.086], [7.262, 2.175, 17.479], [1.992, 9.025, 17.023], [0.925, 5.79, 15.489], [0.7, 8.387, 23.907], [4.48, 5.664, 18.088], [9.46, 5.609, 19.775], [3.595, -0.039, 16.88], [7.691, 1.706, 22.368], [5.948, 9.539, 23.47], [10.275, 3.864, 16.499], [8.645, 9.888, 16.125], [5.943, 0.297, 21.887], [7.687, 5.582, 23.846], [7.695, 6.957, 22.374], [4.192, 0.33, 23.843], [2.437, 2.818, 22.089], [9.444, 0.297, 21.883], [2.432, 5.546, 21.891], [2.833, 3.804, 18.766], [2.194, 3.432, 16.289], [9.829, 1.694, 18.011], [5.489, -0.07, 15.365], [0.69, 5.579, 23.851], [2.447, 9.539, 23.475], [7.672, 6.445, 20.287], [9.438, 2.824, 22.081], [6.241, 7.317, 18.335], [7.895, 2.208, 12.909], [9.33, 9.421, 18.942], [7.7, 7.19, 16.287], [1.782, 6.59, 17.95], [2.403, 7.186, 16.044], [9.435, 7.085, 18.348], [7.69, 1.56, 20.189], [2.381, 7.989, 14.187], [0.633, 3.806, 12.018], [7.827, 3.698, 16.399], [6.007, 2.485, 12.551], [8.478, 5.15, 15.039], [7.8, 8.511, 17.955], [7.1, 0.651, 16.213], [2.31, 4.909, 12.092], [3.064, 10.338, 14.531], [3.721, 5.67, 15.787], [9.454, 0.766, 19.703], [8.91, 8.268, 14.056], [8.474, 4.882, 17.942], [4.643, 8.949, 14.212], [4.275, 8.294, 16.189], [8.316, 6.232, 12.257]]}, "run_times": ["melt and quench of 2 cells with the learned potential PET-MAD, 64 runs (168 atoms): 2,210 to 6,397 s each on 4 vCPUs (AMD EPYC, Intel Xeon).", "r²SCAN relaxation, 126 runs (168 atoms): 108 to 1,826 s each on 16 vCPUs (AMD EPYC, Intel Xeon).", "HSE06 single point, 4 runs (168 atoms): 455 to 894 s each on 16 vCPUs (AMD EPYC, Intel Xeon)."]}